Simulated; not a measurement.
{"formula": "Cs3Sm2TbSe6", "space_group": "C2/m", "property": "effective masses", "method": {"name": "r²SCAN+rVV10 without spin–orbit coupling or phonons, as the bare bands' conductivity masses, averaged over each edge's carriers at 300 K", "program": "Our DFT code and BoltzTraP2 26.3.1", "known_error": "We have no test with 4f electrons in the core, and in our tests against HSE06 with spin–orbit coupling, r²SCAN's mean masses were 8% off for the electrons of 12 semiconductors and 13% off for the holes of nine, which were mostly too light."}, "notes": ["A carrier's mass is the harmonic mean over directions.", "The distance to the next band is the least at one k-point, among the states within 0.1 eV of the edge.", "Real 4f levels, which are left out, can lie within the gap, and then take the place of a band edge.", "Coordinates of k are in the reciprocal axes of the conventional cell.", "The remaining notes are on the crystal's structure and ground state.", "Sm and Tb are calculated as trivalent, with their 4f electrons held in the core, so those moments and levels are left out. Their PAW files are pslibrary's, regenerated with an added f projector that was set by agreement with VASP.", "Sm's empty 4f level may really lie below the conduction band, and narrow the gap.", "The gap in r²SCAN+rVV10 is usually too narrow, unless a real 4f level lies inside it."], "structure": {"cell": {"a": 7.391, "b": 12.807, "c": 8.68, "beta": 106.48}, "sites": [["Cs", "2a", 0, 0, 0], ["Cs", "4g", 0, 0.3322, 0], ["Sm", "4h", 0, 0.1666, 0.5], ["Tb", "2d", 0, 0.5, 0.5], ["Se", "4i", 0.2339, 0, 0.6897], ["Se", "8j", 0.2276, 0.3353, 0.6891]], "relaxed_in": "r²SCAN+rVV10", "starting_structure": "a calculated one from the Alexandria database"}, "values": {"electron_mass_mₑ": 0.48, "electron_masses_by_direction_mₑ": {"along a": 0.43, "along b": 0.44, "normal to the ab plane": 0.58}, "electron_density_of_states_mass_mₑ": 1.2, "effective_density_of_conduction_states_at_300_K_per_cm3": 3.2e+19, "conduction_bottom_at": "zone-boundary point k = (0.5, 0.5, −0.5)", "distance_to_the_next_conduction_band_eV": 0.45, "hole_mass_mₑ": 0.79, "hole_masses_by_direction_mₑ": {"along a": 0.56, "along b": 0.57, "normal to the ab plane": 3.7}, "hole_density_of_states_mass_mₑ": 1.5, "effective_density_of_valence_states_at_300_K_per_cm3": 4.5e+19, "valence_top_at": "Γ", "distance_to_the_next_valence_band_eV": 0.0}, "ground_state": {"method": "r²SCAN+rVV10", "program": "our DFT code", "energy_above_hull_meV_per_atom": 2, "magnetic_order_without_4f_moments": "none"}, "notes_on_the_results": {"notes": ["Two bands meet at the valence top, to within 5 meV."]}, "run_times": {"this_property": ["Our DFT code, r²SCAN+rVV10 single point with band energies, 6 runs (12 atoms, 3×3×3 k-mesh): from 13 s (bands at 55 k-points) to 46 s (bands at 320 k-points) on 16 vCPUs (Intel Xeon), summing to 2.9 min.", "BoltzTraP2, band interpolation and Boltzmann transport (12 atoms, 6 bands, 624 irreducible k-points): 39 s on 4 vCPUs (AMD EPYC).", "Together these used 49 vCPU-minutes."]}}